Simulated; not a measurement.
{"formula": "Ca2CoIr3", "space_group": "R-3m", "property": "band gap", "method": {"name": "HSE06, without phonons or spin–orbit coupling", "program": "dft", "known_error": "In our tests HSE06 closed several narrow gaps, of up to 0.3 eV, and an optical one of 0.75 eV. A zero can also be false where the real crystal has a lower symmetry."}, "notes": ["The remaining notes are on the crystal's structure and ground state.", "r²SCAN puts the magnetic metals Cr, Fe and Co too low in energy beside many of their compounds, so one that has been made can seem unstable, most of all where that element is among its competing phases.", "r²SCAN can give a metal moments that are too large, or that the real one lacks, and can choose the wrong order."], "values": {"band_gap_eV": 0.0}, "structure": {"cell": {"a": 5.343, "c": 12.512}, "sites": [["Ca", "6c", 0, 0, 0.3757], ["Co", "3a", 0, 0, 0], ["Ir", "9d", 0.5, 0, 0.5]], "relaxed_in": "r²SCAN", "starting_structure": "a calculated one from the Alexandria database"}, "ground_state": {"method": "r²SCAN", "program": "dft", "energy_above_hull_meV_per_atom": 23, "band_gap_eV": 0.0, "band_gap_with_spin_orbit_eV": 0.0, "magnetic_order": "ferromagnetic"}, "notes_on_the_results": {"notes": ["Neither spin has a gap at the Fermi level in HSE06.", "HSE06's result is from a start with a U on the d or f orbitals (but none in the result), which ends 12 meV per atom below the usual start, with no atom moved."]}, "run_times": {"this_property": ["HSE06 single point with band energies, 2 runs (6 atoms, 175 k-points, bands at 6 k-points, spin-polarised): 59 to 87 s each on 16 vCPUs (AMD EPYC).", "HSE06 single point (6 atoms, 175 k-points, spin-polarised): 33 s on 16 vCPUs (AMD EPYC).", "Together these used 48 vCPU-minutes."]}}